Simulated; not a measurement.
{"formula": "TlHg2AlBr4", "space_group": "P1", "property": "relaxed structure and formation energy", "method": {"name": "r²SCAN+rVV10", "program": "our DFT code"}, "notes": ["The values with spin–orbit coupling rest on a further run, with no atom moved. All the others leave it out. In our tests on six compounds, our DFT code and VASP differed by 0.01 eV per atom on average in the coupling's effect on the formation energy.", "The hull is built from a list of measured and predicted phases of these elements, in the same method. Most of those were relaxed by a learned potential and then loosely by DFT, which in a few left the potential's cell as it was.", "Without spin–orbit coupling, which lowers free atoms of Tl, Pb, Bi and Po, the cohesive energy is too high.", "A label such as Hg1 counts that element's sites, in the structure's order.", "Our list of phases has no other structure of this formula, so none was compared.", "Without spin–orbit coupling, the gap in r²SCAN+rVV10 of a halide of Tl or Pb is typically about 10% too narrow.", "With spin–orbit coupling a gap in r²SCAN+rVV10 is usually too narrow, so it needn't be nearer the real one than the gap without."], "caution": "Some of these results are doubtful; see the notes after them.", "values": {"formation_energy_eV_per_atom": -0.834, "energy_above_hull_meV_per_atom": 73, "cohesive_energy_eV_per_atom": 2.52, "band_gap_eV": 2.35, "gap_is_direct": false, "least_direct_gap_eV": 2.52, "density_g_per_cm3": 6.16, "volume_Å3_per_atom": 32.07, "magnetic_order": "none", "formation_energy_with_spin_orbit_eV_per_atom": -0.792, "band_gap_with_spin_orbit_eV": 2.12, "least_direct_gap_with_spin_orbit_eV": 2.27, "dimensions_of_bonding": 3, "is_polar": true, "nearest_neighbours_Å": {"Al–Br": 2.3, "Hg–Hg": 3.18, "Tl–Hg": 3.18}, "neighbours": {"Tl": "2 Hg at 3.18 and 3.32 Å and 4 Br at 3.39 to 3.49 Å [TlBr₄, with angles of 66 to 147°; 2 more Br at 3.70 to 3.72 Å]", "Hg1": "1 Hg at 3.18 Å and 1 Tl at 3.32 Å (Hg–Hg–Tl 108°)", "Hg2": "1 Hg at 3.18 Å, 1 Tl at 3.18 Å and 1 Br at 3.41 Å [3 more Br at 3.54 to 3.63 Å]", "Al": "4 Br (1 at 2.30, 2 at 2.31 and 1 at 2.33 Å) [AlBr₄ tetrahedron]", "Br1": "1 Al at 2.31 Å", "Br2": "1 Al at 2.33 Å and 2 Tl at 3.42 and 3.49 Å", "Br3": "1 Al at 2.31 Å, 1 Tl at 3.39 Å and 1 Hg at 3.41 Å", "Br4": "1 Al at 2.30 Å and 1 Tl at 3.43 Å (Al–Br–Tl 92°)"}, "lowest_mixture_of_other_formulas": [{"formula": "TlAlBr4", "space_group": "P2/c", "share_of_atoms": 0.75, "formation_energy_eV_per_atom": -1.209, "structure_is_from": "the Materials Project"}, {"formula": "Hg", "share_of_atoms": 0.25}], "energy_above_that_mixture_meV_per_atom": 73}, "structure": {"cell": {"a": 6.614, "b": 6.296, "c": 6.697, "alpha": 91.65, "beta": 97.53, "gamma": 111.37}, "sites": [["Tl", "1a", 0, 0, 0], ["Hg", "1a", 0.1813, 0.5384, 0.1963], ["Hg", "1a", 0.7008, 0.7143, 0.3082], ["Al", "1a", 0.5511, 0.2836, 0.7418], ["Br", "1a", 0.251, 0.0236, 0.535], ["Br", "1a", 0.5579, 0.1589, 1.0658], ["Br", "1a", 0.5072, 0.6304, 0.7589], ["Br", "1a", 0.8767, 0.3222, 0.6328]], "relaxed_in": "r²SCAN+rVV10", "before_relaxation": {"source": "a calculated one from the Alexandria database", "space_group": "P1", "cell": {"a": 6.738, "b": 6.805, "c": 7.583, "alpha": 93.39, "beta": 101.15, "gamma": 109.6}, "sites": [["Tl", "1a", 0, 0, 0], ["Hg", "1a", 0.1886, 0.5036, 0.2084], ["Hg", "1a", 0.7294, 0.6621, 0.2566], ["Al", "1a", 0.5967, 0.2572, 0.6913], ["Br", "1a", 0.3283, 0.0381, 0.4528], ["Br", "1a", 0.5434, 0.1188, 0.9635], ["Br", "1a", 0.5836, 0.5945, 0.7109], ["Br", "1a", 0.9347, 0.2663, 0.6553]]}}, "notes_on_the_results": {"notes": ["DFT reaches this structure both by itself and after a learned potential has taken the relaxation's first steps. No distortion of lower symmetry was looked for, except any that an order of spins or orbitals brings, so the crystal may be unstable against one.", "The crystal's relaxation moved far from the starting structure.", "Through its 4 Br, Tl shares an edge with 1 Al, and corners with 2 Tl (Tl–Br–Tl 146°) and 2 Al. Through its 4 Br, Al shares an edge with 1 Tl, and corners with 2 Tl. That count leaves out Hg.", "The formation energy is relative to hcp Tl, solid Hg, fcc Al and solid Br₂.", "No moments survive from a start with parallel spins.", "The band gap is indirect, from the zone-boundary point k = (0, 0.5, −0.5) to a point near k = (0.16, 0.13, 0.36). The least direct gap lies at a point near k = (0.15, 0.19, 0.36). Here k is in the reciprocal axes of the conventional cell."], "on_the_method": {"known_error": "On compounds with a large volume per atom in our tests, it missed measured formation enthalpies by 0.06 eV per atom and volumes by 1.7% on average. Its competing phases and elements may have used any of our builds. Put on one zero, their energies agreed within 0.13 meV per atom in nine of ten, but about one magnetic run in fifty ended in another state."}}, "run_times": {"relaxation_and_ground_state": ["The learned potential PET-MAD, first guess at the structure, which DFT may not use (8 atoms): 10 s on 4 vCPUs (AMD EPYC).", "Our DFT code, r²SCAN+rVV10 single point, 3 runs (8 atoms, 36 k-points): from 16 s to 33 s (spin-polarised) on 4 vCPUs (Intel Xeon), summing to 77 s.", "Our DFT code, r²SCAN+rVV10 relaxation, 6 runs (8 atoms): from 7 s (36 k-points, 2 steps) to 17 s (48 k-points, 5 steps) on 16 vCPUs (Intel Xeon), summing to 72 s.", "Our DFT code, r²SCAN+rVV10 single point with band energies (8 atoms, 48 k-points, bands at 144 k-points): 18 s on 16 vCPUs (Intel Xeon).", "Our DFT code, r²SCAN+rVV10 single point with band energies (8 atoms, 48 k-points, bands at 38 k-points): 19 s on 4 vCPUs (Intel Xeon).", "Our DFT code, r²SCAN+rVV10+SOC single point with band energies, 2 runs (8 atoms, 36 k-points): 10 s (bands at 15 k-points) and 17 s (with a search for the band edges over many further k-points) on 16 vCPUs (Intel Xeon).", "Together these used 38 vCPU-minutes."]}}